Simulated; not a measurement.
{"layers_of": "CH", "formula": "CH", "series": "Only the coverage changes.", "face": "HfN(100)", "about": "Part of a network of reactions for the thermal atomic layer deposition of HfN on itself. The slab was cut from the crystal at rev-vdW-DF2's lattice (a = 4.529 Å), and is 6.9 Å thick, with its lowest 50% of atoms held and Hf and N outermost. In rev-vdW-DF2 it had the lowest surface energy of 6 endings with the film's own formula, of 6 low-index faces that aren't polar, each in its smallest cell. In rev-vdW-DF2's tests of this slab with Cl, CO and an adatom, a finer k-mesh than the energies' moved an energy of adsorption by up to 0.02 eV (1.1%), a wider cell (where the site was the same) by 0.01 eV (0.6%), and more held layers by 0.07 eV (3.0%), where the percentages are of those energies' mean size. Its low work function can bring the program's warning of density in the vacuum, but 7.5 Å more vacuum moved the energies of NH₃, NH₂ and Br by at most 0.001 eV (0.1% of their binding). Vibrations are taken on a rigid slab, so by the reduced mass the stretch of a bond to one of its N, other than H's, can be a quarter or more too low.", "method": "Plane-wave PAW DFT in our DFT code. rev-vdW-DF2 made the structures and vibrations, from starts that learned potentials proposed, and r²SCAN+rVV10, optB88-vdW and RPBE are single points on those structures. optB88-vdW is close kin to rev-vdW-DF2, so their agreement shows little. RPBE has no dispersion, so it binds large fragments too weakly, to the slab and to each other. A star marks what is adsorbed. Energies are electronic, with no zero-point energy unless they say so. PET-MAD ran with D3 dispersion. The slab is Hf40N40, with its lowest 40 atoms held, in a cell of 1.03 nm² by 22.5 Å, with a dipole correction. Its k-mesh is 2×2 shifted for structures and 3×3 for energies, which are extrapolated from a Gaussian smearing of 0.2 eV. Each energy had a search for lower electronic states. rev-vdW-DF2's also tested for a magnet, and the other methods have spin only where it found one. Each layer is the lowest that was found with every copy whole and touching the slab, and with no atom of the slab over about 1.8 Å from its site. It has to repeat with the cell, so an order that doesn't fit is missed. Copies may not come within bonding distance, of about 1.25 single bonds, except by metal, Si or B atoms, or as bare P. Nothing here tests a layer against breaking up, or against a compound of the film.", "known_errors": ["Against 9 binding energies of H, O and small molecules on Ru, Rh and Ir, derived from measurements, the mean absolute error was 0.33 eV (29% of the mean size) in rev-vdW-DF2, 0.49 (43%) in r²SCAN+rVV10, 0.33 (29%) in optB88-vdW and 0.29 (25%) in RPBE. In rev-vdW-DF2, all of them were too strong. RPBE's error is mostly that of NH₃ and two alkanes, which it binds too weakly or not at all. In rev-vdW-DF2, 7 differences between them of over 0.2 eV (0.61 on average) were 25% off, and 100% had the right sign. So rev-vdW-DF2 missed our pass mark (0.2 eV and 25%, with differences under 50% off and 85% right in sign). Trends between faces are barely tested. No measured case had a halogen, a precursor or a large ligand, or was on Mo or a compound.", "Against the 7 densest layers seen in vacuum on Ru and Rh, the mean absolute error was 0.10 of a layer (17% of the mean size) in rev-vdW-DF2, 0.14 (23%) in r²SCAN+rVV10, 0.10 (17%) in optB88-vdW and 0.08 (14%) in RPBE. Ours end where one more molecule binds by under 30 kT, partly at assumed temperatures, and Cl's and Br's were 56% and 31% too dense in rev-vdW-DF2, though slow sticking may limit the measured ones. Against 2 measured falls of binding with coverage on Ru, the mean absolute error was 0.18 eV (41% of the mean size) in rev-vdW-DF2, 0.15 (34%) in r²SCAN+rVV10, 0.18 (40%) in optB88-vdW and 0.07 (16%) in RPBE. So rev-vdW-DF2 met our pass mark (20% in the layers, and 0.2 eV and 50% in the falls). No measured case was of a large ligand, or on Mo or a compound.", "For 42 random fragments and faces, a search twice as long from another seed differed by 0.010 eV a copy on average over 216 counts (4% of their mean change with coverage), and 0.24 at worst, where no atom of the slab had moved by over 0.8 Å. Where one had, it was 0.037 eV a copy on average over 69 counts (11% of their mean change with coverage), and 0.23 at worst.", "In 54 random cases with no spin in the narrower cells, VASP's r²SCAN+rVV10 gave the changes in a copy's mean energy with coverage within 0.011 eV of this program's on average (2.4% of their mean size), and 0.05 eV at worst."], "search": "At each count the learned potential PET-MAD began 64 to 96 relaxations, of ordered and random arrangements and of changes to the lowest. Another learned potential also ranked the lowest, with short anneals. DFT relaxed up to 4 of each count, and a lower one may exist.", "reaction": "CH4(g) → CH* + 1.5 H2(g)", "how_to_read": "A further copy's energy is the mean for those added since the row before. Structures have z from the clean slab's highest atom. Distances between copies leave out H. Only the last listed copy vibrates, with everything else still, and it needn't be a typical one.", "clean_face_in_rev-vdW-DF2": {"sides_Å": [[10.13, 0.0], [0.0, 10.13]], "repeats_of_its_smallest_cell": 10, "work_function_eV": 2.87, "highest_atoms_Å": "Hf 6.09 7.09 -2.32; Hf 7.10 4.05 -2.32; Hf 8.11 1.01 -2.32; Hf 3.05 6.08 -2.32; Hf 4.06 3.04 -2.32; Hf 5.07 0.00 -2.32; Hf 0.01 5.06 -2.32; Hf 1.02 2.03 -2.32; Hf 2.03 9.12 -2.32; Hf 9.12 8.10 -2.32; N 7.10 9.12 -2.30; N 8.11 6.08 -2.30; N 9.13 3.04 -2.30; N 4.06 8.10 -2.30; N 5.07 5.06 -2.30; N 6.09 2.03 -2.30; N 1.02 7.09 -2.30; N 2.03 4.05 -2.30; N 3.05 1.01 -2.30; N 0.01 0.00 -2.30; Hf 7.10 9.11 -0.14; Hf 8.11 6.08 -0.14; Hf 9.12 3.04 -0.14; Hf 4.06 8.10 -0.14; Hf 5.07 5.06 -0.14; Hf 6.09 2.02 -0.14; Hf 1.02 7.09 -0.14; Hf 2.03 4.05 -0.14; Hf 3.05 1.01 -0.14; Hf 0.01 0.00 -0.14; N 6.09 7.09 0.00; N 7.10 4.05 0.00; N 8.11 1.01 0.00; N 3.05 6.08 0.00; N 4.06 3.04 0.00; N 5.07 0.00 0.00; N 0.01 5.06 0.00; N 1.02 2.02 0.00; N 2.04 9.11 0.00; N 9.13 8.10 0.00"}, "layers": [{"copies": 1, "per_nm²": 1.0, "each_further_copy_eV": {"rev-vdW-DF2": 2.1, "r²SCAN+rVV10": 2.09, "optB88-vdW": 2.08, "RPBE": 2.53, "range": "0.45 eV, 20% of their mean size (0.02 eV without RPBE)", "signs": "agree"}, "in_rev-vdW-DF2": {"copies_by_their_bonds": {"C to 2 Hf and 1 N": 1}, "bonds_to_the_slab_Å": {"C–Hf": "2.30 to 2.31", "C–N": "1.49"}, "mean_bader_charge_e": -0.58, "work_function_eV": 3.01, "largest_move_of_a_slab_atom_Å": 0.18, "the_last_copy's_wavenumbers_cm-1": "305 341 578 652 1059 2863", "structure_Å": "C 1.20 1.52 1.19; H 0.96 2.21 2.02"}}, {"copies": 4, "per_nm²": 3.9, "each_further_copy_eV": {"rev-vdW-DF2": 1.96, "r²SCAN+rVV10": 1.94, "optB88-vdW": 1.95, "RPBE": 2.43, "range": "0.49 eV, 24% of their mean size (0.02 eV without RPBE)", "signs": "agree"}, "mean_of_all_copies_eV": {"rev-vdW-DF2": 2.0, "r²SCAN+rVV10": 1.98, "optB88-vdW": 1.98, "RPBE": 2.45}, "in_rev-vdW-DF2": {"copies_by_their_bonds": {"C to 3 Hf and 1 N": 4}, "bonds_to_the_slab_Å": {"C–Hf": "2.21 to 2.86", "C–N": "1.48 to 1.49"}, "to_the_nearest_other_copy_Å": "3.16 to 3.82", "mean_bader_charge_e": -0.57, "work_function_eV": 3.29, "largest_move_of_a_slab_atom_Å": 0.25, "the_last_copy's_wavenumbers_cm-1": "216 404 540 685 1078 2871", "structure_Å": "C 2.68 6.44 1.15; H 3.22 5.97 1.98; C 0.63 1.79 1.16; H 1.24 2.18 2.00; C 4.01 3.57 1.15; H 4.09 2.86 1.98; C 4.79 10.45 1.17; H 5.31 9.90 1.98"}}, {"copies": 6, "per_nm²": 5.8, "each_further_copy_eV": {"rev-vdW-DF2": 1.87, "r²SCAN+rVV10": 1.83, "optB88-vdW": 1.85, "RPBE": 2.33, "range": "0.50 eV, 25% of their mean size (0.04 eV without RPBE)", "signs": "agree"}, "mean_of_all_copies_eV": {"rev-vdW-DF2": 1.95, "r²SCAN+rVV10": 1.93, "optB88-vdW": 1.94, "RPBE": 2.41}, "in_rev-vdW-DF2": {"copies_by_their_bonds": {"C to 3 Hf and 1 N": 6}, "bonds_to_the_slab_Å": {"C–Hf": "2.18 to 2.86", "C–N": "1.48 to 1.49"}, "to_the_nearest_other_copy_Å": "3.17 to 3.86", "mean_bader_charge_e": -0.57, "work_function_eV": 3.51, "largest_move_of_a_slab_atom_Å": 0.26, "the_last_copy's_wavenumbers_cm-1": "288 374 578 671 1067 2871", "structure_Å": "C 6.37 6.64 1.19; H 6.00 7.30 1.99; C 0.24 5.48 1.18; H -0.08 4.86 2.03; C 3.56 3.03 1.19; H 4.31 3.00 2.00; C 7.04 3.54 1.17; H 7.21 4.22 2.01; C 0.68 1.63 1.15; H 1.06 2.21 2.00; C 5.25 -0.41 1.16; H 4.92 0.25 1.98"}}, {"copies": 8, "per_nm²": 7.8, "each_further_copy_eV": {"rev-vdW-DF2": 1.88, "r²SCAN+rVV10": 1.85, "optB88-vdW": 1.84, "RPBE": 2.33, "range": "0.49 eV, 25% of their mean size (0.04 eV without RPBE)", "signs": "agree"}, "mean_of_all_copies_eV": {"rev-vdW-DF2": 1.93, "r²SCAN+rVV10": 1.91, "optB88-vdW": 1.91, "RPBE": 2.39}, "in_rev-vdW-DF2": {"copies_by_their_bonds": {"C to 3 Hf and 1 N": 8}, "bonds_to_the_slab_Å": {"C–Hf": "2.19 to 2.62", "C–N": "1.50"}, "to_the_nearest_other_copy_Å": "3.42", "mean_bader_charge_e": -0.59, "work_function_eV": 3.76, "largest_move_of_a_slab_atom_Å": 0.32, "the_last_copy's_wavenumbers_cm-1": "263 476 565 658 1093 2970", "structure_Å": "C 5.78 6.72 1.20; H 6.18 7.32 2.03; C 0.32 5.44 1.20; H -0.08 4.83 2.03; C 3.69 3.34 1.20; H 4.29 2.95 2.03; C 7.47 3.75 1.20; H 6.87 4.14 2.03; C 0.72 1.65 1.20; H 1.11 2.26 2.03; C 5.38 10.50 1.20; H 4.98 9.90 2.03; C 8.75 8.41 1.20; H 9.36 8.01 2.03; C 2.41 8.81 1.20; H 1.80 9.21 2.03"}}, {"copies": 9, "per_nm²": 8.8, "each_further_copy_eV": {"rev-vdW-DF2": 2.46, "r²SCAN+rVV10": 2.53, "optB88-vdW": 2.52, "RPBE": 3.09, "range": "0.63 eV, 24% of their mean size (0.07 eV without RPBE)", "signs": "agree"}, "mean_of_all_copies_eV": {"rev-vdW-DF2": 1.99, "r²SCAN+rVV10": 1.98, "optB88-vdW": 1.98, "RPBE": 2.47}, "in_rev-vdW-DF2": {"copies_by_their_bonds": {"C to 3 Hf and 1 N": 9}, "bonds_to_the_slab_Å": {"C–Hf": "2.12 to 2.62", "C–N": "1.48 to 1.51"}, "to_the_nearest_other_copy_Å": "3.18 to 3.33", "mean_bader_charge_e": -0.55, "work_function_eV": 3.7, "largest_move_of_a_slab_atom_Å": 0.32, "the_last_copy's_wavenumbers_cm-1": "352 556 627 654 1112 3018", "structure_Å": "C 4.38 3.52 1.16; H 4.01 2.93 2.01; C 2.22 9.53 1.19; H 1.90 8.88 2.02; C 5.71 7.41 1.20; H 6.35 7.04 2.02; C 5.27 0.47 1.16; H 4.92 -0.10 2.02; C 9.44 7.81 1.17; H 8.84 8.18 2.01; C 7.47 4.43 1.20; H 7.03 3.84 2.02; C 1.24 2.49 1.18; H 0.96 1.86 2.03; C 8.52 0.88 1.19; H 7.83 1.19 2.00; C 2.61 6.26 1.16; H 3.23 5.96 2.02"}}, {"copies": 10, "per_nm²": 9.7, "each_further_copy_eV": {"rev-vdW-DF2": 3.13, "r²SCAN+rVV10": 3.24, "optB88-vdW": 3.19, "RPBE": 3.75, "range": "0.62 eV, 19% of their mean size (0.11 eV without RPBE)", "signs": "agree"}, "mean_of_all_copies_eV": {"rev-vdW-DF2": 2.11, "r²SCAN+rVV10": 2.1, "optB88-vdW": 2.1, "RPBE": 2.6}, "in_rev-vdW-DF2": {"copies_by_their_bonds": {"C to 3 Hf and 1 N": 9, "C to 2 Hf and 1 N": 1}, "bonds_to_the_slab_Å": {"C–Hf": "2.12 to 2.82", "C–N": "1.48 to 1.50"}, "to_the_nearest_other_copy_Å": "2.92 to 3.22", "mean_bader_charge_e": -0.51, "work_function_eV": 3.74, "largest_move_of_a_slab_atom_Å": 0.31, "the_last_copy_is_bonded": "C to 3 Hf and 1 N", "the_last_copy's_wavenumbers_cm-1": "272 521 561 661 1109 2971", "structure_Å": "C 7.37 4.55 1.15; H 7.05 3.95 2.00; C 1.52 1.81 1.19; H 0.91 2.14 2.03; C 9.54 8.42 1.20; H 8.90 7.98 1.99; C 8.40 1.52 1.19; H 8.04 0.91 2.03; C 2.53 8.88 1.16; H 1.90 9.17 2.01; C 6.34 7.50 1.13; H 6.01 6.88 1.97; C 4.70 3.14 1.21; H 4.05 2.96 2.08; C 5.37 0.30 1.13; H 5.01 -0.32 1.97; C 3.53 5.89 1.14; H 2.87 6.12 1.99; C 0.47 4.95 1.18; H -0.17 5.28 2.02"}}], "denser_layers": "With 11 copies PET-MAD's relaxations left no such layer: two copies came within bonding distance (32 starts). DFT didn't try that count. So the last row is where the search ended, and a real layer may saturate before or after it.", "unevenness": "In rev-vdW-DF2 these counts lie above patches of a thinner and a denser layer: 4 (0.25 eV a cell). Either the copies gather into islands, or the cell or the search missed a lower arrangement.", "whether_the_methods_agree_on_further_copies": {"margin_eV": 0.05, "on_each_member's_sign": {"agree": 6, "disagree": 0}, "on_each_pair's_order": {"agree": 14, "disagree": 0, "too_close_to_tell": 1}}, "doubts": ["Some of these results are doubtful; see the notes after them."], "notes_on_the_results": {"doubts": ["With 1, 4, 6, 8, 9, 10 in the cell, the vibrating copy is bonded to a light atom of the slab, which is held still. By the reduced mass that can put the bond's stretch a quarter or more too low."]}, "run_times": ["a search for a fragment's layers with the learned potential PET-MAD (104 atoms): 1,569 s on 16 vCPUs (AMD EPYC).", "anneals by molecular dynamics, and relaxations with a learned potential, and not DFT, 6 runs (82 to 100 atoms): 28 to 97 s each on one shared H100.", "relaxations with a learned potential, and not DFT, 6 runs (82 to 100 atoms): 1 to 2 s each on one shared H100.", "rev-vdW-DF2 relaxation of a slab in our DFT code, 25 runs (80 to 100 atoms): 41 to 269 s each on 16 vCPUs (AMD EPYC, Intel Xeon).", "rev-vdW-DF2 single point on a slab in our DFT code, with a search for lower electronic states, 8 runs (80 to 100 atoms): 29 to 1,027 s each on 16 vCPUs (AMD EPYC, Intel Xeon).", "r²SCAN+rVV10 single point on a slab in our DFT code, with a search for lower electronic states, 7 runs (80 to 100 atoms): 160 to 719 s each on 16 vCPUs (AMD EPYC, Intel Xeon).", "optB88-vdW single point on a slab in our DFT code, with a search for lower electronic states, 7 runs (80 to 100 atoms): 76 to 232 s each on 16 vCPUs (AMD EPYC, Intel Xeon).", "RPBE single point on a slab in our DFT code, with a search for lower electronic states, 7 runs (80 to 100 atoms): 51 to 191 s each on 16 vCPUs (AMD EPYC, Intel Xeon).", "rev-vdW-DF2 force constants of an adsorbate by finite differences in our DFT code, 6 runs (82 to 100 atoms): 233 to 420 s each on 16 vCPUs (AMD EPYC, Intel Xeon)."]}